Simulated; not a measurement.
{"formula": "Mn2V2O7", "space_group": "P-1", "property": "magnetic ground state among collinear orders", "method": {"name": "r²SCAN+U (U = 1.7 eV on Mn and 1 eV on V)", "program": "dft", "known_error": "On oxides and halides with a U in our tests, it told rightly whether a magnet has a net moment or is an antiferromagnet in 158 of 184, missed measured ordered moments by 0.3 μB on average, and gave an order to 10 of 11 that really have none. Its competing phases and elements may have used one too. Put on one zero, their energies agreed within 0.13 meV per atom in nine of ten, but about one magnetic run in fifty ended in another state."}, "notes": ["The moments are spins alone, and a site's is that within a sphere whose radius is about 0.4 of its atom's shortest bond.", "A label such as Mn1 counts that element's sites, in the structure's order.", "In our tests on oxides of divalent Mn or Ni, the gap in r²SCAN with a U was mostly too narrow, by up to 1.8 eV."], "caution": "Some of these results are doubtful; see the notes after them.", "values": {"magnetic_order": "ferromagnetic", "kind_of_order_is_decided_in_this_method": false, "net_moment_μB_per_formula_unit": 10.0, "magnetisation_T": 0.83, "site_moments_μB": {"Mn1": 4.18, "Mn2": 4.01, "Mn3": 4.17, "Mn4": 4.12, "V1": 0.17, "V2": 0.22, "V3": 0.2, "V4": 0.18}, "list_of_orders": [{"order": "spins opposed in none of the Mn4–Mn4 pairs at 3.23 Å, none of the Mn3–Mn3 pairs at 3.27 Å, none of the Mn1–Mn2 pairs at 3.99 Å and all of the Mn1–Mn4 pairs at 4.66 Å", "energy_meV_per_magnetic_atom": -0.7}, {"order": "parallel spins", "energy_meV_per_magnetic_atom": 0}, {"order": "spins opposed in none of the Mn4–Mn4 pairs at 3.23 Å, all of the Mn3–Mn3 pairs at 3.27 Å, none of the Mn1–Mn2 pairs at 3.99 Å and all of the Mn1–Mn4 pairs at 4.66 Å", "energy_meV_per_magnetic_atom": 0.9}, {"order": "spins opposed in all of the Mn4–Mn4 pairs at 3.23 Å, all of the Mn3–Mn3 pairs at 3.27 Å, all of the Mn1–Mn2 pairs at 3.99 Å and all of the Mn1–Mn4 pairs at 4.66 Å", "energy_meV_per_magnetic_atom": 2.3}]}, "structure": {"cell": {"a": 6.876, "b": 7.95, "c": 10.893, "alpha": 86.99, "beta": 71.82, "gamma": 83.56}, "sites": [["Mn", "2i", 0.0826, 0.1377, 0.0796], ["Mn", "2i", 0.1032, 0.1142, 0.5839], ["Mn", "2i", 0.4037, 0.4064, 0.4052], ["Mn", "2i", 0.4153, 0.4075, 0.9013], ["V", "2i", 0.0552, 0.5997, 0.149], ["V", "2i", 0.0744, 0.7134, 0.6379], ["V", "2i", 0.4318, 0.8326, 0.3686], ["V", "2i", 0.4342, 0.8479, 0.8709], ["O", "2i", 0.0053, 0.3913, 0.2052], ["O", "2i", 0.0274, 0.72, 0.2732], ["O", "2i", 0.0592, 0.9039, 0.7141], ["O", "2i", 0.1198, 0.33, 0.9304], ["O", "2i", 0.1217, 0.3062, 0.4228], ["O", "2i", 0.181, 0.8902, 0.465], ["O", "2i", 0.1883, 0.9136, 0.963], ["O", "2i", 0.3008, 0.591, 0.5617], ["O", "2i", 0.3077, 0.5816, 0.0536], ["O", "2i", 0.3961, 0.1812, 0.0433], ["O", "2i", 0.4025, 0.1815, 0.5429], ["O", "2i", 0.4464, 0.6706, 0.7883], ["O", "2i", 0.4535, 0.647, 0.2935], ["O", "2i", 0.4888, 0.9893, 0.2482]], "relaxed_in": "r²SCAN+U (U = 1.7 eV on Mn and 1 eV on V)", "starting_structure": "a calculated one from the Materials Project"}, "ground_state": {"method": "r²SCAN+U", "program": "dft", "energy_above_hull_meV_per_atom": 0}, "notes_on_the_results": {"notes": ["By their coarse meshes of k-points, the list's energies can be several meV off.", "The magnetic order is undecided, since the lowest states are too close to rank with confidence. One of them has opposed spins and no net moment, and the values are for another. The pairs that O bridges at over 140° are V–O–V at 3.53 Å (175°); and Mn–O–V at 3.60 Å (160°) and 3.69 Å (149°).", "No state is clearly lower than this one, of those found from 46 collinear starts. The list's distances and energies, per Mn, are from rougher runs with fewer k-points, on the structure relaxed from parallel spins. With the full k-points, and relaxed only where that promised a gain, the best other state lies 0.7 meV per Mn lower. That is so slight that parallel spins are shown by convention. The gap depends on the order: in r²SCAN+U and on the same k-points, another state, with opposed spins and no net moment, has a gap that is 0.23 eV wider. The list leaves out further states, from +2.3 up."]}}